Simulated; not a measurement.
{"formula": "TeO2", "space_group": "Pbca", "property": "effective masses", "method": {"name": "r²SCAN+rVV10 without spin–orbit coupling or phonons, as the bare bands' conductivity masses, averaged over each edge's carriers at 300 K", "program": "The DFT code and BoltzTraP2 26.3.1", "known_error": "In our tests against HSE06 with spin–orbit coupling, r²SCAN's mean masses were 8% off for the electrons of 12 semiconductors and 13% off for the holes of nine, which were mostly too light."}, "notes": ["A carrier's mass is the harmonic mean over directions.", "The distance to the next band is the least at one k-point, among the states within 0.1 eV of the edge.", "Spin–orbit coupling on its heavy atoms can change the masses markedly.", "Coordinates of k are in the reciprocal axes of the conventional cell.", "The remaining notes are on the crystal's structure and ground state.", "A crystal with this formula and space group has been made, but this one began from another, predicted structure, and needn't have the same arrangement of atoms.", "The gap in r²SCAN+rVV10 is typically 20 to 30% too narrow, by our tests."], "caution": "Some of these results are doubtful; see the notes after them.", "structure": {"cell": {"a": 5.21, "b": 13.784, "c": 5.105}, "sites": [["Te", "8c", 0.1869, 0.1276, 0.0755], ["O", "8c", 0.0171, 0.2076, 0.3325], ["O", "8c", 0.1375, 0.5476, 0.3272]], "relaxed_in": "r²SCAN+rVV10", "starting_structure": "a calculated one from the Alexandria database"}, "values": {"electron_mass_mₑ": 0.87, "electron_masses_by_direction_mₑ": {"along b": 0.71, "along a": 0.85, "along c": 1.2}, "electron_density_of_states_mass_mₑ": 1.6, "effective_density_of_conduction_states_at_300_K_per_cm3": 5e+19, "conduction_bottom_at": "near k = (0, 0.39, 0)", "distance_to_the_next_conduction_band_eV": 0.0, "hole_mass_mₑ": 1.1, "hole_masses_by_direction_mₑ": {"along b": 0.8, "along a": 1.0, "along c": 2.1}, "hole_density_of_states_mass_mₑ": 1.2, "effective_density_of_valence_states_at_300_K_per_cm3": 3.2e+19, "valence_top_at": "Γ", "distance_to_the_next_valence_band_eV": 0.31}, "ground_state": {"method": "r²SCAN+rVV10", "program": "dft", "energy_above_hull_meV_per_atom": 9, "magnetic_order": "none"}, "notes_on_the_results": {"notes": ["The conduction band comes within 0.02 eV of its bottom at Γ too.", "HSE06 puts the conduction bottom at zone-boundary point k = (0, 0.5, 0), so the electrons' masses may differ from these.", "The remaining notes are on the crystal's structure and ground state.", "The crystal lies 9 meV per atom above another structure of this formula, a measured one (COD 1530871) in space group P4_32_12, whose strongest bonds, judged by their lengths, form a three-dimensional network."]}, "run_times": {"this_property": ["r²SCAN+rVV10 single point with band energies, 6 runs (24 atoms, 32 k-points): from 10 s (bands at 38 k-points) to 30 s (bands at 320 k-points) on 16 vCPUs (AMD EPYC), summing to 2.3 min.", "r²SCAN+rVV10 single point with band energies (24 atoms, 32 k-points, bands at 1 k-point): 16 s on 4 vCPUs (AMD EPYC).", "BoltzTraP2, band interpolation and Boltzmann transport (24 atoms, 6 bands, 578 irreducible k-points): 12 s on 4 vCPUs (AMD EPYC).", "Together these used 39 vCPU-minutes."]}}